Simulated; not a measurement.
{"formula": "KCuMnSe3", "space_group": "P2_1/m", "property": "relaxed structure and formation energy", "method": {"name": "r²SCAN", "program": "dft", "known_error": "On magnetic metals in our tests, it missed measured formation enthalpies by 0.08 eV per atom and volumes by 2% on average. Its competing phases and elements may have used any of our builds. Put on one zero, their energies agreed within 0.13 meV per atom in nine of ten, but about one magnetic run in fifty ended in another state."}, "notes": ["A learned potential took the relaxation's first steps, and DFT finished it. No distortion of lower symmetry was looked for, except any that an order of spins or orbitals brings, so the crystal may be unstable against one.", "The hull is built from a list of measured and predicted phases of these elements, in the same method. Most of those were relaxed by a learned potential and then loosely by DFT, which in a few left the potential's cell as it was.", "In our tests the cohesive energies of 22 transition metals missed by 0.4 eV per atom on average, and a compound carries its elements' errors in proportion.", "The states at the Fermi level are averaged over about 0.1 eV.", "A label such as Se1 counts that element's sites, in the structure's order.", "Our list of phases has no other structure of this formula, so none was compared.", "Without a U, r²SCAN can turn an insulating sulfide or selenide with moments into a metal, as r²SCAN did GaV₄S₈ in our tests, though most such metals had no gap in HSE06 either.", "r²SCAN can give a metal moments that are too large, or that the real one lacks, and can choose the wrong order."], "structure": {"cell": {"a": 8.513, "b": 3.793, "c": 9.29, "beta": 111.2}, "sites": [["K", "2e", 0.222, 0.25, 0.261], ["Cu", "2e", 0.0726, 0.25, 0.5946], ["Mn", "2e", 0.6786, 0.25, 0.1494], ["Se", "2e", 0.1277, 0.25, 0.869], ["Se", "2e", 0.5278, 0.25, 0.8603], ["Se", "2e", 0.7673, 0.25, 0.4412]], "relaxed_in": "r²SCAN", "before_relaxation": {"source": "a calculated one from the Alexandria database", "space_group": "P2_1/m", "cell": {"a": 8.435, "b": 3.8, "c": 9.474, "beta": 112.48}, "sites": [["K", "2e", 0.232, 0.25, 0.2691], ["Cu", "2e", 0.0754, 0.25, 0.5984], ["Mn", "2e", 0.6824, 0.25, 0.1535], ["Se", "2e", 0.1272, 0.25, 0.8685], ["Se", "2e", 0.5273, 0.25, 0.8674], ["Se", "2e", 0.7591, 0.25, 0.4365]]}}, "values": {"formation_energy_eV_per_atom": -0.792, "energy_above_hull_meV_per_atom": 17, "cohesive_energy_eV_per_atom": 3.38, "band_gap_eV": 0.0, "states_at_fermi_level_per_eV_per_atom": 0.39, "unenhanced_sommerfeld_coefficient_mJ_per_K2_per_mol_of_atoms": 0.91, "density_g_per_cm3": 4.68, "volume_Å3_per_atom": 23.31, "magnetic_order": "ferromagnetic", "kind_of_order_is_decided_in_this_method": true, "net_moment_μB_per_formula_unit": 3.15, "dimensions_of_bonding": 3, "is_polar": false, "nearest_neighbours_Å": {"Cu–Se": 2.42, "Mn–Se": 2.52, "K–Se": 3.33}, "neighbours": {"K": "7 Se at 3.33 to 3.43 Å", "Cu": "4 Se (1 at 2.42, 2 at 2.43 and 1 at 2.47 Å) and 2 Cu at 2.58 Å [CuSe₄ tetrahedron, angles 103 to 117°]", "Mn": "6 Se (1 at 2.52, 1 at 2.54 and 4 at 2.56 Å) [MnSe₆ octahedron, angles 83 to 97°]", "Se1": "1 Cu at 2.42 Å, 2 Mn at 2.56 Å and 3 K (2 at 3.36 and 1 at 3.43 Å)", "Se2": "3 Mn (1 at 2.52 and 2 at 2.56 Å) and 2 K at 3.34 Å", "Se3": "3 Cu (2 at 2.43 and 1 at 2.47 Å), 1 Mn at 2.54 Å and 2 K at 3.33 Å"}, "shortest_distances_of_other_pairs_Å": {"Cu–Mn": 3.18, "K–Cu": 3.75, "K–K": 3.79, "Mn–Mn": 3.79}, "lowest_mixture_of_other_formulas": [{"formula": "K2Mn3Se4", "space_group": "Ibam", "share_of_atoms": 0.339, "formation_energy_eV_per_atom": -1.195, "structure_is_by_analogy": true}, {"formula": "KCu2Se2", "space_group": "I4/mmm", "share_of_atoms": 0.329, "formation_energy_eV_per_atom": -0.648, "structure_is_from": "the Materials Project"}, {"formula": "CuMn2Se4", "space_group": "Fd-3m", "share_of_atoms": 0.187, "formation_energy_eV_per_atom": -0.651, "structure_is_by_analogy": true}, {"formula": "K3CuSe13", "space_group": "P2/c", "share_of_atoms": 0.145, "formation_energy_eV_per_atom": -0.468, "structure_is_by_analogy": true}], "energy_above_that_mixture_meV_per_atom": 17}, "notes_on_the_results": {"notes": ["Through its 4 Se, Cu shares edges with 2 Cu and 2 Mn, and corners with 2 Cu (Cu–Se–Cu 103°) and 1 Mn. Through its 6 Se, Mn shares edges with 2 Cu and 4 Mn, and a corner with 1 Cu. That count leaves out K.", "The formation energy is relative to bcc K, fcc Cu, antiferromagnetic δ-Mn (lower in r²SCAN than its usual form) and trigonal Se.", "The relaxed crystal is itself among the listed phases, one from Alexandria."]}, "run_times": {"relaxation_and_ground_state": ["The learned potential PET-OMat, first guess at the structure, which DFT may not use (12 atoms): 19 s on 4 vCPUs (AMD EPYC).", "r²SCAN single point (12 atoms, 36 k-points, spin-polarised): 43 s on 4 vCPUs (Intel Xeon).", "r²SCAN single point, 16 runs (spin-polarised): from 15 s (12 atoms, 120 k-points, light settings) to 5.9 min (48 atoms, 108 k-points) on 16 vCPUs, summing to 15 min.", "r²SCAN relaxation, 2 runs (spin-polarised): 45 s (24 atoms, 80 k-points, 4 steps) and 76 s (12 atoms, 144 k-points, 6 steps) on 16 vCPUs (Intel Xeon).", "r²SCAN single point with band energies, 2 runs (12 atoms, 432 k-points, spin-polarised): 58 s (bands at 10 k-points) and 96 s (bands at 251 k-points) on 16 vCPUs (Intel Xeon).", "Together these used 5.3 vCPU-hours."]}}